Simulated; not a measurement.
{"formula": "CoO", "space_group": "F-43m", "property": "phonon spectrum", "method": {"name": "harmonic phonons by finite displacements in r²SCAN+U", "program": "The DFT code for the forces and phonopy 4.13 for the interpolation, with our own scripts for the force constants and sums", "known_error": "In our tests of r²SCAN on magnetic insulators, mostly with a U, the highest optical frequency at Γ, without any longitudinal shift, was typically 1% from the measured one and at worst 35% (17 crystals), and the entropy, which lacks the spins' part, up to 22% too low (4)."}, "notes": ["The force constants are from frozen waves at 7 distinct wavevectors, on a superlattice that is at least 9 Å across.", "In its magnetic state the force constants repeat in a cell 2 times the primitive one, in which modes are counted.", "The LO–TO splitting is from Born charges and ε∞ found by perturbation theory with PBEsol+U, on the crystal as relaxed in PBEsol+U, with a U of 3.32 eV on Co, so the longitudinal modes and the highest frequency are less sure than the rest.", "The modes are counted in a larger cell than the crystal's primitive one, and each wave holds several of the crystal's own. So Γ, the zone's boundary and a wave that doubles the cell are here the larger cell's, and no frequency counts as the crystal's value at one of those.", "On a superlattice under 10 Å across the displacements may be off by 5% or more, since it has few of the long waves on which they rest.", "The sums over the modes are given whether or not the crystal survives to each temperature, and leave out anharmonicity, thermal expansion and the spins' part.", "An instability between the calculated wavevectors could be missed, as could a weak one to a uniform strain.", "The Debye temperature is that of a Debye spectrum with the same mean frequency, and can lie far from the usual one, which rests on the sound waves.", "The dispersion's lines are in the reciprocal axes of the conventional cell, and run from Γ up to the wave that doubles the cell in which modes are counted, so each point also has the modes that are folded onto it. A point with * is interpolated, which is least sure for the lowest branches, and can make a real mode imaginary. At ζ = 0 the longitudinal modes have their shift for that direction. On a superlattice under 10 Å across, a low mode with * can be off by half or more, as one was in our test of HfVGe. The moments make some equivalent directions unlike. Each line is only one of those, and its indices don't say which.", "Wavevectors q are in the reciprocal axes of the conventional cell.", "The remaining notes are on the crystal's structure and ground state.", "In our tests on oxides, the gap in r²SCAN with a U missed measured ones by 0.5 eV on average, and was about as often too wide as too narrow.", "r²SCAN+U can choose the wrong magnetic order, or give one to a crystal that really has none."], "caution": "The crystal's structure or ground state is in some doubt; see the notes after the results.", "structure": {"cell": {"a": 4.56}, "sites": [["Co", "4a", 0, 0, 0], ["O", "4c", 0.25, 0.25, 0.25]], "relaxed_in": "r²SCAN+U (U = 2.3 eV on Co)", "starting_structure": "a calculated one from the Materials Project"}, "values": {"has_imaginary_modes": false, "highest_frequency_cm-1": 563, "dispersion_in_the_larger_cell_cm-1": {"(ζ, 0, 0)": {"ζ = 0": [0, 0, 0, 142, 142, 279, 432, 444, 467, 469, 539, 560], "ζ = 1/4*": [60, 62, 100, 150, 151, 273, 437, 448, 466, 480, 531, 560], "ζ = 1/2*": [103, 109, 156, 159, 187, 265, 448, 457, 466, 496, 518, 558], "ζ = 3/4*": [125, 135, 144, 150, 250, 271, 460, 466, 468, 477, 531, 545], "ζ = 1": [132, 132, 143, 143, 275, 275, 465, 465, 470, 470, 537, 537]}, "(ζ, ζ, 0)": {"ζ = 0": [0, 0, 0, 142, 142, 279, 432, 444, 467, 469, 539, 560], "ζ = 1/8*": [28, 50, 79, 140, 153, 276, 435, 445, 465, 476, 535, 560], "ζ = 1/4*": [51, 95, 133, 148, 167, 269, 443, 446, 459, 491, 527, 559], "ζ = 3/8*": [72, 114, 133, 166, 202, 260, 445, 450, 459, 494, 528, 554], "ζ = 1/2": [94, 94, 154, 154, 240, 240, 445, 445, 478, 478, 542, 542]}, "(ζ, ζ, ζ)": {"ζ = 0": [0, 0, 0, 142, 142, 279, 436, 444, 467, 469, 539, 556], "ζ = 1/8*": [41, 41, 105, 138, 150, 270, 438, 445, 465, 474, 539, 558], "ζ = 1/4*": [70, 71, 124, 148, 193, 260, 441, 447, 458, 476, 539, 560], "ζ = 3/8*": [83, 87, 104, 113, 253, 269, 441, 446, 451, 457, 546, 554], "ζ = 1/2": [86, 86, 92, 92, 276, 276, 440, 440, 448, 448, 550, 550]}}, "density_of_states": {"bin_width_cm-1": 40, "percent_of_modes": [0, 3, 13, 16, 4, 3, 11, 0, 0, 0, 1, 28, 5, 16, 0]}, "mean_frequency_cm-1": 324, "mean_frequency_by_element_cm-1": {"Co": 200, "O": 448}, "debye_temperature_of_the_mean_frequency_K": 622, "widest_gap_cm-1": 153, "branch_groups": [{"branches": 6, "range_cm-1": [0, 279], "kinetic_energy_percent": {"Co": 88, "O": 12}}, {"branches": 4, "range_cm-1": [432, 501], "kinetic_energy_percent": {"O": 85, "Co": 15}}, {"branches": 2, "range_cm-1": [513, 563], "kinetic_energy_percent": {"O": 94}}], "zero_point_energy_meV_per_atom": 60.3, "vibrational_free_energy_meV_per_atom": {"50 K": 60, "100 K": 58, "200 K": 48, "298 K": 29, "600 K": -64, "1000 K": -244}, "vibrational_entropy_J_per_K_mol_atoms": {"50 K": 1.6, "100 K": 5.8, "200 K": 14.3, "298 K": 21.5, "600 K": 36.8, "1000 K": 49.1}, "isochoric_heat_capacity_J_per_K_mol_atoms": {"50 K": 3.7, "100 K": 8.8, "200 K": 16.0, "298 K": 19.8, "600 K": 23.4, "1000 K": 24.4}, "isochoric_specific_heat_at_298_K_J_per_g_K": 0.528, "mean_on_site_force_constant_N_per_m": {"Co": 188, "O": 203}, "rms_displacement_along_one_axis_at_298_K_Å": {"Co": 0.086, "O": 0.086}, "rms_displacement_along_one_axis_at_0_K_Å": {"Co": 0.044, "O": 0.055}}, "measured": ["Measured on CoO (Fm-3m): Debye temperature 517 K (298 K, from elastic constants).", "Measured on CoO (rock salt, Fm-3m): Debye temperature 524.5 K (single crystal, 303 K, from elastic constants, ultrasonic pulse).", "Measured on CoO (Fm-3m): heat capacity 55.2 J/(mol K) (298.15 K).", "Measured on CoO (Fm-3m): heat capacity 55.23 J/(mol K), or 27.61 J/(K·mol of atoms) (298 K).", "Measured on CoO (Fm-3m): standard entropy 53 J/(mol K) (298 K).", "Measured on CoO (cubic, Fm-3m): standard entropy 26.48 J/(K·mol of atoms) (298 K)."], "ground_state": {"method": "r²SCAN+U", "program": "dft", "energy_above_hull_meV_per_atom": 0, "magnetic_order": "antiferromagnetic"}, "notes_on_the_results": {"notes": ["At Γ the optical modes are at 142 (×2), 279, 432, 444 (×2), 469 (×2) and 539 cm⁻¹. That is without the field of a longitudinal wave, with which the highest is 560 cm⁻¹.", "On the zone's boundary, where a wave doubles the cell, the lowest mode at each point is 86 cm⁻¹ at q = (1/2, 1/2, 1/2), 94 cm⁻¹ at q = (1/2, 1/2, 0), 102 cm⁻¹ at q = (1/2, 0, 0), 132 cm⁻¹ at q = (1, 0, 0) and 152 cm⁻¹ at q = (1, 1/2, 0). The softest has 83% of its kinetic energy on Co and 17% on O. Co moves furthest.", "The forces are those of its calculated antiferromagnetic order at 0 K.", "The remaining notes are on the crystal's structure and ground state.", "The lowest calculated mixture of competing phases rests on the fitted energy of Co, with which that metal's compounds are usually off by 0.1 eV for each of its atoms, and seldom by over 0.3. Alloys and other metal-rich compounds of Co are left out in r²SCAN+U, and one of them might lower the mixture.", "In its magnetic order, a distortion strains the crystal by up to 0.5%, which is averaged out in the structure that is given."]}, "run_times": {"this_property": ["r²SCAN+U single point (8 atoms, 256 k-points, spin-polarised): 14 s on 4 vCPUs (AMD EPYC).", "r²SCAN+U single point, 22 runs (spin-polarised): from 10 s (8 atoms, 256 k-points) to 35 s (16 atoms, 128 k-points) on 16 vCPUs (AMD EPYC), summing to 7.1 min.", "PBEsol+U single point, 5 runs (8 atoms, spin-polarised): from 6 s (5×5×5 k-mesh) to 12 s (400 k-points) on 4 vCPUs (AMD EPYC), summing to 39 s.", "PBEsol+U search for the lowest filling of the orbitals, 2 runs (8 atoms, 32 k-points, spin-polarised, light settings): 4 to 5 s each on 4 vCPUs (AMD EPYC).", "PBEsol+U relaxation (8 atoms, 5×5×5 k-mesh, spin-polarised, 5 steps): 11 s on 4 vCPUs (AMD EPYC).", "PBEsol+U single point with band energies, 3 runs (8 atoms, 400 k-points, spin-polarised): from 14 s (bands at 14 k-points) to 19 s (bands at 70 k-points) on 4 vCPUs (AMD EPYC), summing to 51 s.", "PBEsol+U DFPT permittivity and Born charges with their ground state (8 atoms, 245 k-points, further k-points of its own for the field's response, spin-polarised): 27 s on 16 vCPUs (AMD EPYC).", "phonopy, phonon spectrum and thermal properties from given force constants (4 atoms): 2 s on 4 vCPUs (AMD EPYC).", "phonopy, phonon density of states from given force constants (4 atoms): 2 s on 4 vCPUs (AMD EPYC).", "phonopy, phonon dispersion from given force constants (4 atoms): 2 s on 4 vCPUs (AMD EPYC).", "Together these used 2.1 vCPU-hours."]}}